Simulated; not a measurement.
{"formula": "LaIr2Al3", "space_group": "Cmcm", "property": "electric field gradients and quadrupole couplings", "method": {"name": "r²SCAN", "program": "dft", "known_error": "These runs use's own PAW data, which differ from the ground state's."}, "notes": ["The gradients are for atoms at rest. Vzz is the tensor's principal value of largest size. A coupling is the size of eQVzz/h, for the isotope's tabulated quadrupole moment Q (Stone, IAEA, INDC(NDS)-0833, 2021). A site's number counts its element's sites in the structure's order.", "Spin–orbit coupling is left out, which can move the gradients at and beside Ir. In our tests it moved some heavy elements' by next to nothing, and Bi's in Bi₂Se₃ by over half."], "caution": "Some of these results are doubtful; see the notes after them.", "structure": {"cell": {"a": 10.018, "b": 7.897, "c": 5.601}, "sites": [["La", "4c", 0, 0.1497, 0.25], ["Ir", "8e", 0.2946, 0, 0], ["Al", "4c", 0, 0.5529, 0.25], ["Al", "8g", 0.1893, 0.7782, 0.25]], "relaxed_in": "r²SCAN", "starting_structure": "a calculated one from the Alexandria database"}, "values": {"sites": {"La": {"Vzz_1e21_V_per_m2": -13.0, "asymmetry": 0.32, "isotope": "139La", "quadrupole_coupling_size_MHz": 64.8, "highest_NQR_line_MHz": 13.7}, "Ir": {"Vzz_1e21_V_per_m2": -26.5, "asymmetry": 0.18, "Vzz_axis": "at 52° to its shortest bond (to Al)", "isotope": "191Ir", "quadrupole_coupling_size_MHz": 523, "highest_NQR_line_MHz": 263}, "Al1": {"Vzz_1e21_V_per_m2": -3.72, "asymmetry": 0.95, "isotope": "27Al", "quadrupole_coupling_size_MHz": 13.2, "highest_NQR_line_MHz": 3.52}, "Al2": {"Vzz_1e21_V_per_m2": -3.4, "asymmetry": 0.85, "isotope": "27Al", "quadrupole_coupling_size_MHz": 12.0, "highest_NQR_line_MHz": 3.27}}}, "ground_state": {"method": "r²SCAN", "program": "dft", "energy_above_hull_meV_per_atom": 11, "magnetic_order": "none"}, "notes_on_the_results": {"notes": ["By Löwdin's projections in the DFT code, Ir's d orbitals hold 8.17 electrons, and dxy + dx²−y² − (dxz + dyz)/2 − dz² is +0.12, with z along the axis of Vzz. These counts move charge from anions to cations, so they compare only between sites with like neighbours, and to about 0.03 electron. A positive imbalance makes Vzz more positive, but uneven p orbitals, which aren't counted, often outweigh it.", "The gradient at Ir is less sure than the known error says.", "At La, Al1 and Al2, a coarser mesh of k-points may change the gradient by up to a quarter, or by 0.04 × 10²¹ V/m² where it is small.", "Where the asymmetry is near 1, Vzz's sign and axis say little."]}, "run_times": {"this_property": ["r²SCAN single point with electric field gradients (12 atoms, 900 k-points): 1.9 min on 4 vCPUs (Intel Xeon).", "r²SCAN single point with electric field gradients on a coarser k-mesh as a check (12 atoms, 420 k-points): 56 s on 4 vCPUs (Intel Xeon).", "r²SCAN single point (12 atoms, 420 k-points): 16 s on 16 vCPUs (AMD EPYC).", "Together these used 16 vCPU-minutes."]}}